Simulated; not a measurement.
{"material": "ScSe on Si(110)", "family": "metallic compounds on silicon and germanium", "design": {"semiconductor": "Si", "face": "(110)", "contact": "ScSe"}, "name": "ScSe on Si(110)", "semiconductor": "Si", "semiconductor_face": "(110)", "contact": "ScSe", "contact_structure": "relaxed from COD 1537916", "contact_space_group": "Fm-3m", "spin": "none, so any magnetic order is left out", "terminating_element": null, "segregated_element": null, "method": "Periodic cells of alternating semiconductor and contact, each with two interfaces and its own orientation of the contact, which takes the strain. The learned potential PET-MAD chose each cell's endings and arrangement. Our DFT code then relaxed all but the semiconductor's middle in r²SCAN (PAW, 480 eV). A barrier joins r²SCAN's Fermi level to the bulk's HSE06 band edges through the electrostatic potential in that middle, with spin–orbit coupling in the valence edge. It and the interface energy are means of the cell's two interfaces. The interface energy is against the bulk semiconductor and the strained contact, whose strain energy is the learned potential's, at the chemical potentials given, which are in the middle of any range that is left free, and against the pure element for any added atoms. That with no reservoir has each cell at the potentials that favour it least, of those that the two crystals allow. A relaxation has settled once its forces are under 0.12 eV/Å and the next step promises under 0.03 eV, or once they are under 0.35 eV/Å and two steps have gained under 0.03 eV.", "check_against_measurements": {"summary": "This method failed its comparison with measurements on such contacts. Against published barriers of 12 compound contacts on Si and Ge, half of them sputtered nitrides and most with one reading, it was 0.30 eV off (root mean square). The difference between two contacts was 0.36 eV off, which is worse than the 0.26 eV of predicting none, and had the right sign in only 7 of 18 pairs that differ by 0.2 eV or more. Three of the nitrides, including the worst miss, had an amorphous layer at the interface, which the calculation lacks, but it fails without them too. SiGe and interface energies are unchecked. So these values are this method's, and aren't known to be a real contact's.", "properties": {}}, "notes": ["every interface is clean and at 0 K; the search lets the outer 3 to 4 Å of each crystal mix, which for a reactive metal can take up most or all of the contact, as that may be only 11 Å thick", "the search is short and can miss the lowest arrangement, and the barriers have no image lowering or band bending", "the k-mesh is shifted to leave out the zone's centre, so states at a band's very edge aren't sampled; a negative barrier means that the Fermi level lies in the band, and its size is rough", "VASP supplied the band edges' small steps from the k-mesh to the true extrema, and the spin–orbit shift"], "caution": "Some of these results are doubtful; see the notes after them.", "electron_barrier_eV": 0.68, "hole_barrier_eV": 0.44, "hse06_band_gap_eV": 1.12, "interface_energy_J_per_m2": 0.59, "interface_energy_with_no_reservoir_J_per_m2": 1.0, "values_are": "means over the cells", "cells_without_a_result": 0, "barrier_standard_error_eV": 0.07, "barrier_standard_error_is": "from these cells' scatter", "chemical_potentials_against_the_elements_eV": {"Si": 0.0, "Sc": -1.82, "Se": -1.82}, "cells": [{"contact_face": "(110)", "contact_strains_percent": [-0.4, -0.4], "area_angstrom2": 41.8, "formula": "Sc12Se14Si52", "electron_barrier_eV": 0.46, "hole_barrier_eV": 0.66, "interface_energy_J_per_m2": 0.62, "k_mesh": [4, 4, 1], "largest_force_eV_per_angstrom": 0.041, "relaxation_settled": true, "thickest_mixed_layer_angstrom": 0.0, "contact_atoms": 26, "contact_atoms_over_3.6_angstrom_from_the_semiconductors": 20, "structure_from_the_learned_potential": {"lattice_angstrom": [[3.846, 5.44, 0.0], [-3.846, 5.44, 0.0], [-0.027, -0.013, 38.733]], "species": ["Se", "Se", "Sc", "Sc", "Se", "Sc", "Se", "Si", "Si", "Si", "Si", "Si", "Si", "Si", "Si", "Si", "Si", "Si", "Si", "Si", "Si", "Si", "Si", "Si", "Si", "Si", "Si", "Si", "Si", "Si", "Si", "Si", "Si", "Si", "Si", "Si", "Si", "Si", "Si", "Si", "Si", "Si", "Si", "Si", "Si", "Si", "Si", "Si", "Si", "Si", "Si", "Si", "Si", "Si", "Si", "Si", "Si", "Si", "Si", "Se", "Sc", "Se", "Sc", "Sc", "Se", "Se", "Sc", "Sc", "Se", "Se", "Sc", "Sc", "Se", "Se", "Sc", "Sc", "Se", "Se"], "cartesian_positions_angstrom": [[0.038, 10.024, -15.533], [-0.01, 4.584, -15.532], [-0.011, 7.316, -15.467], [0.037, 1.877, -15.466], [1.936, 7.21, -13.613], [1.937, 4.537, -13.62], [-1.909, 7.198, -13.562], [0.063, 4.216, -11.646], [-0.039, 9.654, -11.644], [-1.91, 2.921, -11.51], [1.936, 2.782, -11.344], [1.932, 6.848, -9.663], [3.814, 5.432, -9.632], [0.05, 5.43, -9.632], [-1.914, 6.714, -9.568], [-1.917, 2.745, -7.715], [1.93, 2.712, -7.692], [-0.006, 9.53, -7.692], [0.02, 4.09, -7.692], [-1.92, 6.795, -5.768], [1.927, 6.812, -5.784], [-3.848, 5.444, -5.768], [0.008, 5.444, -5.768], [0.0, 9.519, -3.846], [0.0, 4.08, -3.846], [1.923, 2.72, -3.846], [-1.923, 2.72, -3.846], [-1.923, 6.8, -1.923], [1.923, 6.8, -1.923], [-3.846, 5.44, -1.923], [0.0, 5.44, -1.923], [0.0, 9.519, 0.0], [0.0, 4.08, 0.0], [-1.923, 8.159, 0.0], [-1.923, 2.72, 0.0], [-1.923, 6.8, 1.923], [1.923, 6.8, 1.923], [-3.846, 5.44, 1.923], [0.0, 5.44, 1.923], [0.0, 9.519, 3.846], [0.0, 4.08, 3.846], [-1.923, 8.159, 3.846], [-1.923, 2.72, 3.846], [-1.927, 6.789, 5.766], [1.92, 6.806, 5.782], [-3.856, 5.438, 5.771], [0.001, 5.438, 5.771], [-0.019, 9.517, 7.691], [0.006, 4.077, 7.691], [1.916, 2.7, 7.693], [-1.931, 2.732, 7.716], [-1.934, 6.696, 9.566], [3.794, 5.414, 9.632], [0.029, 5.413, 9.634], [1.912, 6.83, 9.662], [1.914, 2.76, 11.347], [-1.934, 2.898, 11.51], [-0.06, 9.635, 11.643], [0.04, 4.193, 11.645], [-1.935, 7.174, 13.564], [1.914, 4.513, 13.619], [1.91, 7.186, 13.615], [0.011, 1.855, 15.467], [-0.037, 7.292, 15.469], [-0.037, 4.56, 15.53], [0.011, 10.001, 15.532], [1.91, 4.547, 17.435], [-1.935, 4.548, 17.452], [1.91, 7.274, 17.41], [-1.937, 7.269, 17.427], [-0.02, 1.838, 19.366], [-0.006, 7.278, 19.366], [-0.013, 4.558, 19.366], [-0.016, 9.998, 19.366], [1.91, 4.552, 21.294], [-1.935, 4.553, 21.274], [1.908, 7.279, 21.324], [-1.938, 7.273, 21.307]]}, "structure_relaxed_in_r2scan": {"lattice_angstrom": [[3.846, 5.44, 0.0], [-3.846, 5.44, 0.0], [-0.022, -0.025, 38.705]], "species": ["Se", "Se", "Sc", "Sc", "Se", "Sc", "Se", "Si", "Si", "Si", "Si", "Si", "Si", "Si", "Si", "Si", "Si", "Si", "Si", "Si", "Si", "Si", "Si", "Si", "Si", "Si", "Si", "Si", "Si", "Si", "Si", "Si", "Si", "Si", "Si", "Si", "Si", "Si", "Si", "Si", "Si", "Si", "Si", "Si", "Si", "Si", "Si", "Si", "Si", "Si", "Si", "Si", "Si", "Si", "Si", "Si", "Si", "Si", "Si", "Se", "Sc", "Se", "Sc", "Sc", "Se", "Se", "Sc", "Sc", "Se", "Se", "Sc", "Sc", "Se", "Se", "Sc", "Sc", "Se", "Se"], "cartesian_positions_angstrom": [[0.032, 10.012, -15.523], [-0.012, 4.573, -15.524], [-0.015, 7.303, -15.42], [0.035, 1.863, -15.42], [1.932, 7.189, -13.58], [1.932, 4.516, -13.608], [-1.914, 7.178, -13.53], [0.051, 4.211, -11.629], [-0.035, 9.65, -11.628], [-1.915, 2.918, -11.484], [1.931, 2.809, -11.299], [1.929, 6.844, -9.653], [3.811, 5.433, -9.626], [0.047, 5.433, -9.627], [-1.917, 6.711, -9.561], [-1.919, 2.746, -7.716], [1.928, 2.708, -7.685], [-0.011, 9.53, -7.699], [0.02, 4.09, -7.699], [-1.921, 6.793, -5.763], [1.926, 6.816, -5.784], [-3.851, 5.439, -5.77], [0.01, 5.439, -5.77], [0.0, 9.519, -3.846], [0.0, 4.08, -3.846], [1.923, 2.72, -3.846], [-1.923, 2.72, -3.846], [-1.923, 6.8, -1.923], [1.923, 6.8, -1.923], [-3.846, 5.44, -1.923], [0.0, 5.44, -1.923], [0.0, 9.519, 0.0], [0.0, 4.08, 0.0], [-1.923, 8.159, 0.0], [-1.923, 2.72, 0.0], [-1.923, 6.8, 1.923], [1.923, 6.8, 1.923], [-3.846, 5.44, 1.923], [0.0, 5.44, 1.923], [0.0, 9.519, 3.846], [0.0, 4.08, 3.846], [-1.923, 8.159, 3.846], [-1.923, 2.72, 3.846], [-1.926, 6.789, 5.762], [1.92, 6.812, 5.783], [-3.856, 5.434, 5.773], [0.004, 5.434, 5.773], [-0.02, 9.52, 7.7], [0.011, 4.08, 7.7], [1.918, 2.698, 7.688], [-1.928, 2.737, 7.719], [-1.93, 6.698, 9.564], [3.798, 5.42, 9.631], [0.034, 5.419, 9.631], [1.916, 6.83, 9.656], [1.915, 2.793, 11.304], [-1.932, 2.903, 11.488], [-0.051, 9.635, 11.633], [0.035, 4.195, 11.633], [-1.933, 7.159, 13.534], [1.914, 4.496, 13.614], [1.913, 7.17, 13.584], [0.014, 1.841, 15.425], [-0.036, 7.28, 15.425], [-0.033, 4.55, 15.532], [0.011, 9.99, 15.532], [1.912, 4.555, 17.442], [-1.935, 4.57, 17.454], [1.912, 7.282, 17.406], [-1.935, 7.28, 17.409], [0.004, 1.829, 19.357], [-0.027, 7.269, 19.357], [-0.012, 4.553, 19.357], [-0.011, 9.992, 19.357], [1.912, 4.553, 21.273], [-1.935, 4.568, 21.26], [1.911, 7.28, 21.307], [-1.935, 7.278, 21.304]]}}, {"contact_face": "(100)", "contact_strains_percent": [-0.4, -6.1], "area_angstrom2": 83.7, "formula": "Sc30Se30Si104", "electron_barrier_eV": 0.76, "hole_barrier_eV": 0.35, "interface_energy_J_per_m2": 0.31, "k_mesh": [4, 4, 1], "largest_force_eV_per_angstrom": 0.055, "relaxation_settled": true, "thickest_mixed_layer_angstrom": 0.0, "contact_atoms": 60, "contact_atoms_over_3.6_angstrom_from_the_semiconductors": 40, "structure_from_the_learned_potential": {"lattice_angstrom": [[7.693, 0.0, 0.0], [0.0, 10.879, 0.0], [-0.03, -0.012, 40.407]], "species": ["Sc", "Sc", "Se", "Se", "Sc", "Sc", "Se", "Se", "Se", "Se", "Sc", "Sc", "Se", "Se", "Se", "Se", "Se", "Se", "Sc", "Sc", "Sc", "Sc", "Sc", "Sc", "Si", "Si", "Si", "Si", "Si", "Si", "Si", "Si", "Si", "Si", "Si", "Si", "Si", "Si", "Si", "Si", "Si", "Si", "Si", "Si", "Si", "Si", "Si", "Si", "Si", "Si", "Si", "Si", "Si", "Si", "Si", "Si", "Si", "Si", "Si", "Si", "Si", "Si", "Si", "Si", "Si", "Si", "Si", "Si", "Si", "Si", "Si", "Si", "Si", "Si", "Si", "Si", "Si", "Si", "Si", "Si", "Si", "Si", "Si", "Si", "Si", "Si", "Si", "Si", "Si", "Si", "Si", "Si", "Si", "Si", "Si", "Si", "Si", "Si", "Si", "Si", "Si", "Si", "Si", "Si", "Si", "Si", "Si", "Si", "Si", "Si", "Si", "Si", "Si", "Si", "Si", "Si", "Si", "Si", "Si", "Si", "Si", "Si", "Si", "Si", "Si", "Si", "Si", "Si", "Sc", "Sc", "Sc", "Sc", "Sc", "Sc", "Se", "Se", "Se", "Se", "Se", "Se", "Sc", "Sc", "Se", "Se", "Se", "Se", "Sc", "Sc", "Se", "Se", "Sc", "Sc", "Sc", "Sc", "Sc", "Sc", "Sc", "Sc", "Se", "Se", "Se", "Se", "Se", "Se"], "cartesian_positions_angstrom": [[7.707, 9.31, -17.53], [3.861, 9.31, -17.53], [1.936, 0.236, -17.461], [5.783, 0.236, -17.461], [7.707, 5.658, -17.488], [3.86, 5.658, -17.488], [5.782, 3.846, -17.41], [1.936, 3.846, -17.41], [5.782, 7.48, -17.4], [1.936, 7.48, -17.4], [3.861, 2.032, -17.426], [7.707, 2.032, -17.426], [7.705, 9.38, -14.834], [3.859, 9.38, -14.834], [3.859, 5.626, -14.696], [7.705, 5.626, -14.696], [3.859, 1.927, -14.646], [7.705, 1.927, -14.646], [1.935, 7.525, -14.491], [5.782, 7.525, -14.491], [1.934, 3.717, -13.718], [5.78, 3.717, -13.718], [5.776, 0.118, -13.394], [1.93, 0.118, -13.394], [1.935, 8.336, -11.793], [5.782, 8.336, -11.793], [3.861, 3.838, -11.564], [0.014, 3.839, -11.564], [0.013, 9.808, -11.556], [3.859, 9.807, -11.556], [5.783, 2.378, -11.457], [1.936, 2.378, -11.457], [1.932, 6.877, -9.838], [5.774, 6.876, -9.839], [3.852, 5.456, -9.806], [0.006, 5.46, -9.806], [3.855, 10.85, -9.479], [0.008, 10.85, -9.478], [5.778, 1.298, -9.428], [1.932, 1.298, -9.428], [3.853, 4.176, -7.76], [0.006, 4.177, -7.762], [1.929, 8.093, -7.758], [5.777, 8.093, -7.759], [1.928, 2.81, -7.659], [5.776, 2.81, -7.659], [0.008, 9.445, -7.639], [3.854, 9.444, -7.642], [5.774, 6.794, -5.787], [5.773, 1.377, -5.774], [1.927, 6.794, -5.786], [1.928, 1.378, -5.774], [0.003, -0.002, -5.766], [0.003, 5.445, -5.775], [3.849, -0.004, -5.767], [3.85, 5.446, -5.774], [0.0, 9.519, -3.846], [0.0, 4.08, -3.846], [3.846, 9.519, -3.846], [3.846, 4.08, -3.846], [1.923, 2.72, -3.846], [1.923, 8.159, -3.846], [5.77, 2.72, -3.846], [5.77, 8.159, -3.846], [1.923, 1.36, -1.923], [1.923, 6.8, -1.923], [5.77, 1.36, -1.923], [5.77, 6.8, -1.923], [3.846, 5.44, -1.923], [3.846, 0.0, -1.923], [0.0, 5.44, -1.923], [0.0, 0.0, -1.923], [3.846, 4.08, 0.0], [3.846, 9.519, 0.0], [0.0, 4.08, 0.0], [0.0, 9.519, 0.0], [5.77, 8.159, 0.0], [5.77, 2.72, 0.0], [1.923, 8.159, 0.0], [1.923, 2.72, 0.0], [5.77, 6.8, 1.923], [5.77, 1.36, 1.923], [1.923, 6.8, 1.923], [1.923, 1.36, 1.923], [0.0, 0.0, 1.923], [0.0, 5.44, 1.923], [3.846, 0.0, 1.923], [3.846, 5.44, 1.923], [0.0, 9.519, 3.846], [0.0, 4.08, 3.846], [3.846, 9.519, 3.846], [3.846, 4.08, 3.846], [1.923, 2.72, 3.846], [1.923, 8.159, 3.846], [5.77, 2.72, 3.846], [5.77, 8.159, 3.846], [1.921, 1.372, 5.773], [1.919, 6.79, 5.785], [5.766, 1.374, 5.774], [5.766, 6.79, 5.785], [3.841, 5.442, 5.776], [3.843, -0.009, 5.77], [-0.005, 5.442, 5.777], [-0.004, -0.007, 5.769], [3.84, 9.433, 7.641], [-0.006, 9.434, 7.64], [5.762, 2.801, 7.662], [1.915, 2.8, 7.661], [-0.006, 4.168, 7.762], [3.839, 4.167, 7.76], [1.916, 8.081, 7.761], [5.764, 8.082, 7.76], [5.759, 1.281, 9.426], [1.912, 1.282, 9.425], [3.835, 10.834, 9.482], [-0.011, 10.834, 9.481], [-0.012, 5.441, 9.812], [3.838, 5.438, 9.811], [1.915, 6.859, 9.838], [5.758, 6.861, 9.838], [5.756, 2.352, 11.46], [1.909, 2.352, 11.46], [3.834, 9.79, 11.558], [-0.013, 9.791, 11.558], [3.833, 3.809, 11.563], [-0.013, 3.81, 11.562], [1.91, 8.318, 11.792], [5.756, 8.319, 11.793], [1.907, 0.097, 13.401], [5.754, 0.097, 13.401], [1.906, 3.698, 13.719], [5.752, 3.698, 13.719], [1.902, 7.501, 14.49], [5.749, 7.501, 14.49], [3.828, 1.906, 14.649], [7.674, 1.906, 14.649], [3.823, 5.602, 14.703], [7.67, 5.602, 14.703], [3.825, 9.354, 14.835], [7.671, 9.354, 14.835], [7.673, 2.013, 17.439], [3.827, 2.013, 17.439], [1.902, 7.461, 17.403], [5.748, 7.461, 17.403], [1.902, 3.827, 17.413], [5.748, 3.827, 17.413], [7.673, 5.638, 17.5], [3.827, 5.638, 17.5], [1.902, 0.216, 17.457], [5.749, 0.216, 17.457], [7.674, 9.29, 17.537], [3.827, 9.29, 17.537], [1.909, 7.457, 20.2], [1.908, 3.845, 20.2], [1.908, 0.209, 20.201], [5.755, 7.457, 20.2], [5.754, 3.845, 20.2], [5.754, 0.209, 20.201], [7.676, 9.271, 20.208], [7.676, 5.651, 20.21], [7.675, 2.03, 20.209], [3.829, 9.271, 20.208], [3.829, 5.651, 20.21], [3.829, 2.03, 20.209]]}, "structure_relaxed_in_r2scan": {"lattice_angstrom": [[7.693, 0.0, 0.0], [0.0, 10.879, 0.0], [-0.031, -0.016, 40.414]], "species": ["Sc", "Sc", "Se", "Se", "Sc", "Sc", "Se", "Se", "Se", "Se", "Sc", "Sc", "Se", "Se", "Se", "Se", "Se", "Se", "Sc", "Sc", "Sc", "Sc", "Sc", "Sc", "Si", "Si", "Si", "Si", "Si", "Si", "Si", "Si", "Si", "Si", "Si", "Si", "Si", "Si", "Si", "Si", "Si", "Si", "Si", "Si", "Si", "Si", "Si", "Si", "Si", "Si", "Si", "Si", "Si", "Si", "Si", "Si", "Si", "Si", "Si", "Si", "Si", "Si", "Si", "Si", "Si", "Si", "Si", "Si", "Si", "Si", "Si", "Si", "Si", "Si", "Si", "Si", "Si", "Si", "Si", "Si", "Si", "Si", "Si", "Si", "Si", "Si", "Si", "Si", "Si", "Si", "Si", "Si", "Si", "Si", "Si", "Si", "Si", "Si", "Si", "Si", "Si", "Si", "Si", "Si", "Si", "Si", "Si", "Si", "Si", "Si", "Si", "Si", "Si", "Si", "Si", "Si", "Si", "Si", "Si", "Si", "Si", "Si", "Si", "Si", "Si", "Si", "Si", "Si", "Sc", "Sc", "Sc", "Sc", "Sc", "Sc", "Se", "Se", "Se", "Se", "Se", "Se", "Sc", "Sc", "Se", "Se", "Se", "Se", "Sc", "Sc", "Se", "Se", "Sc", "Sc", "Sc", "Sc", "Sc", "Sc", "Sc", "Sc", "Se", "Se", "Se", "Se", "Se", "Se"], "cartesian_positions_angstrom": [[7.706, 9.314, -17.513], [3.859, 9.314, -17.513], [1.936, 0.235, -17.454], [5.782, 0.235, -17.454], [7.706, 5.657, -17.477], [3.859, 5.657, -17.477], [5.782, 3.849, -17.398], [1.936, 3.849, -17.398], [5.782, 7.481, -17.391], [1.936, 7.481, -17.391], [3.859, 2.031, -17.39], [7.706, 2.031, -17.39], [7.704, 9.387, -14.819], [3.858, 9.387, -14.819], [3.858, 5.637, -14.692], [7.704, 5.637, -14.692], [3.857, 1.944, -14.643], [7.704, 1.944, -14.643], [1.934, 7.54, -14.481], [5.781, 7.54, -14.481], [1.933, 3.738, -13.712], [5.78, 3.738, -13.712], [5.779, 0.134, -13.356], [1.933, 0.134, -13.356], [1.932, 8.353, -11.79], [5.779, 8.353, -11.79], [3.856, 3.817, -11.579], [0.01, 3.817, -11.579], [0.009, 9.816, -11.543], [3.856, 9.816, -11.543], [5.78, 2.347, -11.465], [1.933, 2.347, -11.465], [1.93, 6.857, -9.842], [5.777, 6.857, -9.842], [3.854, 5.441, -9.825], [0.007, 5.442, -9.824], [3.854, 10.838, -9.461], [0.008, 10.838, -9.461], [5.778, 1.281, -9.419], [1.931, 1.281, -9.419], [3.852, 4.174, -7.768], [0.006, 4.175, -7.769], [1.929, 8.079, -7.761], [5.776, 8.079, -7.761], [1.929, 2.807, -7.667], [5.776, 2.807, -7.667], [0.006, 9.428, -7.634], [3.853, 9.428, -7.633], [5.773, 6.786, -5.784], [5.773, 1.378, -5.777], [1.927, 6.786, -5.784], [1.927, 1.378, -5.777], [0.003, -0.006, -5.771], [0.004, 5.441, -5.779], [3.85, -0.006, -5.771], [3.85, 5.441, -5.779], [0.0, 9.519, -3.846], [0.0, 4.08, -3.846], [3.846, 9.519, -3.846], [3.846, 4.08, -3.846], [1.923, 2.72, -3.846], [1.923, 8.159, -3.846], [5.77, 2.72, -3.846], [5.77, 8.159, -3.846], [1.923, 1.36, -1.923], [1.923, 6.8, -1.923], [5.77, 1.36, -1.923], [5.77, 6.8, -1.923], [3.846, 5.44, -1.923], [3.846, 0.0, -1.923], [0.0, 5.44, -1.923], [0.0, 0.0, -1.923], [3.846, 4.08, 0.0], [3.846, 9.519, 0.0], [0.0, 4.08, 0.0], [0.0, 9.519, 0.0], [5.77, 8.159, 0.0], [5.77, 2.72, 0.0], [1.923, 8.159, 0.0], [1.923, 2.72, 0.0], [5.77, 6.8, 1.923], [5.77, 1.36, 1.923], [1.923, 6.8, 1.923], [1.923, 1.36, 1.923], [0.0, 0.0, 1.923], [0.0, 5.44, 1.923], [3.846, 0.0, 1.923], [3.846, 5.44, 1.923], [0.0, 9.519, 3.846], [0.0, 4.08, 3.846], [3.846, 9.519, 3.846], [3.846, 4.08, 3.846], [1.923, 2.72, 3.846], [1.923, 8.159, 3.846], [5.77, 2.72, 3.846], [5.77, 8.159, 3.846], [1.92, 1.374, 5.776], [1.919, 6.784, 5.784], [5.766, 1.374, 5.776], [5.766, 6.784, 5.784], [3.842, 5.439, 5.78], [3.843, -0.009, 5.772], [-0.004, 5.439, 5.78], [-0.003, -0.009, 5.772], [3.84, 9.422, 7.634], [-0.006, 9.423, 7.634], [5.763, 2.802, 7.667], [1.916, 2.801, 7.667], [-0.007, 4.169, 7.768], [3.84, 4.169, 7.768], [1.917, 8.073, 7.762], [5.763, 8.073, 7.762], [5.76, 1.273, 9.417], [1.914, 1.273, 9.417], [3.837, 10.83, 9.462], [-0.009, 10.83, 9.462], [-0.01, 5.432, 9.826], [3.837, 5.431, 9.826], [1.914, 6.848, 9.841], [5.76, 6.848, 9.841], [5.758, 2.334, 11.464], [1.911, 2.334, 11.464], [3.835, 9.805, 11.542], [-0.012, 9.805, 11.542], [3.835, 3.804, 11.578], [-0.012, 3.804, 11.578], [1.912, 8.342, 11.788], [5.758, 8.342, 11.788], [1.909, 0.12, 13.356], [5.756, 0.12, 13.356], [1.908, 3.724, 13.711], [5.755, 3.724, 13.711], [1.906, 7.525, 14.479], [5.753, 7.525, 14.479], [3.831, 1.928, 14.642], [7.678, 1.928, 14.642], [3.829, 5.621, 14.692], [7.676, 5.621, 14.692], [3.829, 9.371, 14.819], [7.676, 9.371, 14.819], [7.674, 2.014, 17.386], [3.828, 2.014, 17.386], [1.904, 7.463, 17.392], [5.751, 7.463, 17.392], [1.904, 3.832, 17.402], [5.751, 3.832, 17.402], [7.674, 5.64, 17.475], [3.828, 5.64, 17.475], [1.904, 0.218, 17.457], [5.751, 0.218, 17.457], [7.674, 9.296, 17.511], [3.828, 9.296, 17.511], [1.904, 7.458, 20.209], [1.904, 3.848, 20.21], [1.904, 0.216, 20.209], [5.75, 7.458, 20.209], [5.75, 3.848, 20.21], [5.75, 0.216, 20.209], [7.674, 9.273, 20.207], [7.674, 5.653, 20.207], [7.674, 2.033, 20.207], [3.827, 9.273, 20.207], [3.827, 5.653, 20.207], [3.827, 2.033, 20.207]]}}, {"contact_face": "(110)", "contact_strains_percent": [-0.4, -0.4], "area_angstrom2": 62.8, "formula": "Sc16Se20Si78", "electron_barrier_eV": 0.76, "hole_barrier_eV": 0.36, "interface_energy_J_per_m2": 0.74, "rough_electron_barriers_at_the_semiconductors_upper_and_lower_faces_from_the_field_in_its_middle_eV": [0.98, 0.53], "k_mesh": [4, 4, 1], "largest_force_eV_per_angstrom": 0.083, "relaxation_settled": true, "thickest_mixed_layer_angstrom": 0.0, "contact_atoms": 36, "contact_atoms_over_3.6_angstrom_from_the_semiconductors": 27, "structure_from_the_learned_potential": {"lattice_angstrom": [[3.846, 5.44, 0.0], [-7.693, 5.44, 0.0], [0.7, -4.257, 38.492]], "species": ["Se", "Se", "Sc", "Se", "Sc", "Sc", "Se", "Sc", "Se", "Se", "Si", "Si", "Si", "Si", "Si", "Si", "Si", "Si", "Si", "Si", "Si", "Si", "Si", "Si", "Si", "Si", "Si", "Si", "Si", "Si", "Si", "Si", "Si", "Si", "Si", "Si", "Si", "Si", "Si", "Si", "Si", "Si", "Si", "Si", "Si", "Si", "Si", "Si", "Si", "Si", "Si", "Si", "Si", "Si", "Si", "Si", "Si", "Si", "Si", "Si", "Si", "Si", "Si", "Si", "Si", "Si", "Si", "Si", "Si", "Si", "Si", "Si", "Si", "Si", "Si", "Si", "Si", "Si", "Si", "Si", "Si", "Si", "Si", "Si", "Si", "Si", "Si", "Si", "Sc", "Se", "Se", "Sc", "Se", "Sc", "Se", "Se", "Sc", "Sc", "Sc", "Se", "Se", "Se", "Sc", "Sc", "Sc", "Se", "Se", "Se", "Sc", "Sc", "Sc", "Se", "Se", "Se"], "cartesian_positions_angstrom": [[-6.292, 6.668, -15.702], [-1.36, 8.213, -15.588], [-2.676, 3.698, -15.552], [0.007, 4.67, -15.545], [2.642, 5.738, -15.515], [-4.487, 7.612, -13.855], [-2.168, 1.908, -13.591], [-0.821, 6.326, -13.56], [-3.662, 10.062, -13.584], [-3.376, 5.256, -13.477], [0.033, 4.298, -11.698], [1.792, 2.64, -11.636], [-1.865, 8.059, -11.625], [-1.817, 2.875, -11.431], [-3.84, 4.069, -11.425], [-3.885, 9.302, -11.403], [-5.806, 6.825, -9.647], [1.933, 6.771, -9.639], [0.011, 5.407, -9.62], [-1.852, 6.834, -9.609], [-3.831, 5.54, -9.606], [-3.839, 10.862, -9.62], [-1.911, 2.728, -7.718], [1.912, 2.709, -7.692], [-3.833, 4.106, -7.714], [-1.906, 8.18, -7.685], [0.014, 4.084, -7.682], [-3.852, 9.504, -7.694], [-1.914, 6.809, -5.77], [-5.766, 6.792, -5.77], [-1.923, 1.367, -5.782], [-3.835, 5.445, -5.772], [-0.004, 0.0, -5.775], [0.003, 5.444, -5.765], [-3.846, 4.08, -3.846], [-3.846, 9.519, -3.846], [0.0, 4.08, -3.846], [-1.923, 8.159, -3.846], [1.923, 2.72, -3.846], [-1.923, 2.72, -3.846], [-1.923, 6.8, -1.923], [-5.77, 6.8, -1.923], [-1.923, 1.36, -1.923], [-3.846, 5.44, -1.923], [0.0, 0.0, -1.923], [0.0, 5.44, -1.923], [-3.846, 4.08, 0.0], [-3.846, 9.519, 0.0], [0.0, 4.08, 0.0], [-1.923, 8.159, 0.0], [1.923, 2.72, 0.0], [-1.923, 2.72, 0.0], [-1.923, 6.8, 1.923], [-5.77, 6.8, 1.923], [-1.923, 1.36, 1.923], [-3.846, 5.44, 1.923], [0.0, 0.0, 1.923], [0.0, 5.44, 1.923], [-3.846, 4.08, 3.846], [-3.846, 9.519, 3.846], [0.0, 4.08, 3.846], [-1.923, 8.159, 3.846], [1.923, 2.72, 3.846], [-1.923, 2.72, 3.846], [-1.922, 6.796, 5.762], [-5.773, 6.805, 5.793], [-1.93, 1.355, 5.766], [-3.849, 5.442, 5.768], [-0.004, -0.003, 5.78], [-0.004, 5.431, 5.772], [-1.922, 8.162, 7.674], [-0.011, 4.068, 7.696], [-1.934, 2.706, 7.696], [-3.853, 4.092, 7.697], [1.915, 2.714, 7.747], [-3.845, 9.514, 7.711], [1.923, 6.712, 9.576], [-0.041, 5.408, 9.63], [-3.856, 5.497, 9.598], [-1.923, 6.84, 9.614], [-5.801, 6.817, 9.713], [-3.833, 10.827, 9.67], [1.943, 2.664, 11.701], [-1.909, 2.754, 11.382], [-3.897, 4.012, 11.407], [0.042, 4.092, 11.6], [-1.958, 8.085, 11.611], [-3.851, 9.545, 11.643], [-1.155, 6.008, 13.278], [-2.388, 1.522, 13.347], [-3.707, 5.174, 13.418], [2.22, 4.405, 13.769], [-0.438, 4.156, 15.235], [-3.064, 3.305, 15.232], [-7.19, 5.738, 15.174], [-1.729, 7.736, 15.274], [0.131, 2.161, 16.945], [-1.152, 5.93, 17.159], [-6.399, 4.112, 17.003], [-2.468, 1.428, 17.192], [-3.757, 5.022, 17.178], [-5.066, 8.592, 17.122], [-3.121, 3.212, 19.138], [-4.397, 6.82, 19.077], [1.999, 4.985, 19.069], [-1.837, 7.74, 19.072], [-6.976, 5.91, 19.017], [-0.542, 4.048, 19.05], [-6.307, 4.159, 20.968], [0.092, 2.249, 21.015], [-1.168, 5.872, 21.024], [-5.032, 8.626, 21.003], [-2.486, 1.338, 21.033], [-3.742, 5.045, 21.078]]}, "structure_relaxed_in_r2scan": {"lattice_angstrom": [[3.846, 5.44, 0.0], [-7.693, 5.44, 0.0], [0.71, -4.258, 38.493]], "species": ["Se", "Se", "Sc", "Se", "Sc", "Sc", "Se", "Sc", "Se", "Se", "Si", "Si", "Si", "Si", "Si", "Si", "Si", "Si", "Si", "Si", "Si", "Si", "Si", "Si", "Si", "Si", "Si", "Si", "Si", "Si", "Si", "Si", "Si", "Si", "Si", "Si", "Si", "Si", "Si", "Si", "Si", "Si", "Si", "Si", "Si", "Si", "Si", "Si", "Si", "Si", "Si", "Si", "Si", "Si", "Si", "Si", "Si", "Si", "Si", "Si", "Si", "Si", "Si", "Si", "Si", "Si", "Si", "Si", "Si", "Si", "Si", "Si", "Si", "Si", "Si", "Si", "Si", "Si", "Si", "Si", "Si", "Si", "Si", "Si", "Si", "Si", "Si", "Si", "Sc", "Se", "Se", "Sc", "Se", "Sc", "Se", "Se", "Sc", "Sc", "Sc", "Se", "Se", "Se", "Sc", "Sc", "Sc", "Se", "Se", "Se", "Sc", "Sc", "Sc", "Se", "Se", "Se"], "cartesian_positions_angstrom": [[-6.334, 6.664, -15.717], [-1.341, 8.225, -15.583], [-2.646, 3.7, -15.567], [0.009, 4.661, -15.541], [2.592, 5.719, -15.52], [-4.646, 7.555, -13.821], [-2.14, 1.917, -13.588], [-0.795, 6.329, -13.596], [-3.712, 9.973, -13.636], [-3.358, 5.281, -13.467], [0.03, 4.307, -11.696], [1.779, 2.67, -11.572], [-1.835, 8.053, -11.625], [-1.814, 2.884, -11.406], [-3.833, 4.08, -11.401], [-3.866, 9.282, -11.408], [-5.806, 6.816, -9.626], [1.94, 6.768, -9.637], [0.014, 5.41, -9.618], [-1.839, 6.843, -9.6], [-3.82, 5.553, -9.598], [-3.834, 10.849, -9.631], [-1.907, 2.725, -7.717], [1.914, 2.703, -7.685], [-3.825, 4.11, -7.711], [-1.901, 8.183, -7.684], [0.018, 4.086, -7.685], [-3.851, 9.502, -7.697], [-1.91, 6.812, -5.768], [-5.765, 6.79, -5.766], [-1.922, 1.369, -5.78], [-3.83, 5.445, -5.769], [-0.003, -0.003, -5.776], [0.004, 5.443, -5.766], [-3.846, 4.08, -3.846], [-3.846, 9.519, -3.846], [0.0, 4.08, -3.846], [-1.923, 8.159, -3.846], [1.923, 2.72, -3.846], [-1.923, 2.72, -3.846], [-1.923, 6.8, -1.923], [-5.77, 6.8, -1.923], [-1.923, 1.36, -1.923], [-3.846, 5.44, -1.923], [0.0, 0.0, -1.923], [0.0, 5.44, -1.923], [-3.846, 4.08, 0.0], [-3.846, 9.519, 0.0], [0.0, 4.08, 0.0], [-1.923, 8.159, 0.0], [1.923, 2.72, 0.0], [-1.923, 2.72, 0.0], [-1.923, 6.8, 1.923], [-5.77, 6.8, 1.923], [-1.923, 1.36, 1.923], [-3.846, 5.44, 1.923], [0.0, 0.0, 1.923], [0.0, 5.44, 1.923], [-3.846, 4.08, 3.846], [-3.846, 9.519, 3.846], [0.0, 4.08, 3.846], [-1.923, 8.159, 3.846], [1.923, 2.72, 3.846], [-1.923, 2.72, 3.846], [-1.922, 6.8, 5.763], [-5.772, 6.81, 5.792], [-1.929, 1.357, 5.767], [-3.849, 5.444, 5.767], [-0.002, -0.0, 5.775], [-0.006, 5.432, 5.772], [-1.923, 8.168, 7.673], [-0.012, 4.072, 7.7], [-1.936, 2.709, 7.696], [-3.852, 4.095, 7.696], [1.919, 2.726, 7.737], [-3.843, 9.523, 7.703], [1.931, 6.708, 9.573], [-0.042, 5.413, 9.632], [-3.853, 5.511, 9.591], [-1.915, 6.848, 9.609], [-5.795, 6.832, 9.696], [-3.819, 10.832, 9.661], [1.924, 2.639, 11.705], [-1.909, 2.771, 11.353], [-3.895, 4.014, 11.382], [0.043, 4.095, 11.604], [-1.951, 8.092, 11.609], [-3.84, 9.533, 11.618], [-1.158, 6.015, 13.226], [-2.395, 1.53, 13.334], [-3.705, 5.187, 13.412], [2.232, 4.41, 13.682], [-0.441, 4.164, 15.242], [-3.084, 3.308, 15.186], [-7.218, 5.734, 15.17], [-1.737, 7.723, 15.275], [0.134, 2.153, 16.927], [-1.146, 5.92, 17.136], [-6.398, 4.12, 16.966], [-2.47, 1.441, 17.188], [-3.756, 4.998, 17.185], [-5.064, 8.588, 17.136], [-3.114, 3.198, 19.164], [-4.401, 6.841, 19.084], [2.004, 4.96, 19.086], [-1.825, 7.731, 19.065], [-6.975, 5.905, 19.0], [-0.546, 4.055, 19.044], [-6.335, 4.16, 20.964], [0.093, 2.254, 21.014], [-1.157, 5.858, 21.061], [-5.04, 8.615, 21.005], [-2.479, 1.338, 21.044], [-3.741, 5.047, 21.061]]}}, {"contact_face": "(100)", "contact_strains_percent": [5.7, -0.4], "area_angstrom2": 62.8, "formula": "Sc24Se24Si78", "electron_barrier_eV": 0.72, "hole_barrier_eV": 0.39, "interface_energy_J_per_m2": 0.71, "k_mesh": [6, 2, 1], "largest_force_eV_per_angstrom": 0.068, "relaxation_settled": true, "thickest_mixed_layer_angstrom": 0.0, "contact_atoms": 48, "contact_atoms_over_3.6_angstrom_from_the_semiconductors": 36, "structure_from_the_learned_potential": {"lattice_angstrom": [[0.0, 5.44, 0.0], [-11.539, 0.0, 0.0], [1.431, -0.226, 42.741]], "species": ["Se", "Sc", "Se", "Sc", "Sc", "Se", "Sc", "Se", "Se", "Se", "Se", "Se", "Sc", "Sc", "Sc", "Sc", "Si", "Si", "Si", "Si", "Si", "Si", "Si", "Si", "Si", "Si", "Si", "Si", "Si", "Si", "Si", "Si", "Si", "Si", "Si", "Si", "Si", "Si", "Si", "Si", "Si", "Si", "Si", "Si", "Si", "Si", "Si", "Si", "Si", "Si", "Si", "Si", "Si", "Si", "Si", "Si", "Si", "Si", "Si", "Si", "Si", "Si", "Si", "Si", "Si", "Si", "Si", "Si", "Si", "Si", "Si", "Si", "Si", "Si", "Si", "Si", "Si", "Si", "Si", "Si", "Si", "Si", "Si", "Si", "Si", "Si", "Si", "Si", "Si", "Si", "Si", "Si", "Si", "Si", "Sc", "Sc", "Sc", "Sc", "Se", "Se", "Se", "Se", "Se", "Se", "Sc", "Sc", "Sc", "Se", "Sc", "Se", "Sc", "Sc", "Sc", "Sc", "Se", "Se", "Se", "Se", "Sc", "Sc", "Sc", "Sc", "Se", "Se", "Se", "Se"], "cartesian_positions_angstrom": [[-2.169, 0.824, -17.332], [-7.933, 3.506, -17.381], [-7.953, 0.787, -17.327], [-2.147, 3.553, -17.345], [-5.091, 0.78, -17.274], [-5.041, 3.502, -17.239], [-10.828, 0.772, -17.26], [-10.805, 3.493, -17.208], [-2.127, 3.533, -14.737], [-7.867, 3.563, -14.736], [-5.207, 0.765, -14.606], [-10.702, 0.712, -14.528], [-4.909, 3.494, -14.067], [-10.561, 3.407, -14.067], [-7.812, 0.985, -13.618], [-1.75, 5.413, -12.916], [-9.389, 2.739, -11.62], [-5.949, 2.799, -11.614], [-1.933, 2.466, -11.588], [-3.802, 3.988, -11.573], [-7.691, 4.434, -11.574], [-11.53, 3.869, -11.523], [-11.506, 5.406, -9.687], [-5.765, 1.417, -9.679], [-3.864, 5.416, -9.672], [-9.6, 1.402, -9.666], [-1.915, 1.307, -9.574], [-7.682, 0.068, -9.539], [-11.53, 4.088, -7.716], [-9.622, 2.727, -7.709], [-3.846, 4.089, -7.712], [-5.753, 2.725, -7.709], [-1.917, 2.719, -7.691], [-7.684, 4.083, -7.679], [-1.919, 1.365, -5.764], [-9.613, 1.363, -5.779], [-5.765, 1.362, -5.778], [0.001, 0.004, -5.778], [-7.69, 0.0, -5.76], [-3.842, 0.002, -5.776], [0.0, 4.08, -3.846], [-7.693, 4.08, -3.846], [-3.846, 4.08, -3.846], [-9.616, 2.72, -3.846], [-5.77, 2.72, -3.846], [-1.923, 2.72, -3.846], [-9.616, 1.36, -1.923], [-5.77, 1.36, -1.923], [-1.923, 1.36, -1.923], [-7.693, 0.0, -1.923], [-3.846, 0.0, -1.923], [0.0, 0.0, -1.923], [-7.693, 4.08, 0.0], [-3.846, 4.08, 0.0], [0.0, 4.08, 0.0], [-5.77, 2.72, 0.0], [-1.923, 2.72, 0.0], [-9.616, 2.72, 0.0], [-5.77, 1.36, 1.923], [-1.923, 1.36, 1.923], [-9.616, 1.36, 1.923], [-3.846, 0.0, 1.923], [0.0, 0.0, 1.923], [-7.693, 0.0, 1.923], [-3.846, 4.08, 3.846], [0.0, 4.08, 3.846], [-7.693, 4.08, 3.846], [-1.923, 2.72, 3.846], [-9.616, 2.72, 3.846], [-5.77, 2.72, 3.846], [-1.931, 1.358, 5.776], [-9.618, 1.358, 5.758], [-5.77, 1.358, 5.779], [-0.007, 0.0, 5.776], [-7.694, -0.002, 5.777], [-3.852, -0.006, 5.765], [-9.625, 2.718, 7.674], [-3.854, 4.078, 7.692], [-7.688, 4.074, 7.707], [-0.017, 4.075, 7.704], [-1.924, 2.711, 7.713], [-5.782, 2.71, 7.719], [-9.629, 1.292, 9.532], [-3.855, 0.056, 9.574], [-7.714, 5.393, 9.667], [-11.544, 5.386, 9.669], [-1.905, 1.386, 9.674], [-5.806, 1.386, 9.689], [-5.783, 2.928, 11.516], [-9.624, 2.365, 11.567], [-3.841, 4.33, 11.581], [-1.958, 2.83, 11.565], [-11.35, 4.013, 11.606], [-7.925, 4.056, 11.622], [-3.999, 1.393, 12.886], [-9.496, 0.366, 13.615], [-0.825, 3.294, 14.059], [-6.709, 3.396, 14.072], [-6.619, 0.643, 14.533], [-0.572, 0.581, 14.602], [-9.436, 3.225, 14.734], [-3.654, 3.249, 14.729], [-6.518, 3.304, 17.211], [-0.741, 3.291, 17.236], [-6.48, 0.586, 17.26], [-0.675, 0.574, 17.273], [-3.645, 3.246, 17.337], [-9.368, 0.568, 17.328], [-9.398, 3.292, 17.38], [-3.612, 0.532, 17.329], [-6.491, 3.286, 19.977], [-3.643, 0.556, 20.043], [-0.709, 3.284, 19.993], [-9.398, 0.56, 20.054], [-3.614, 3.274, 20.039], [-0.737, 0.564, 19.99], [-9.383, 3.281, 20.062], [-6.51, 0.566, 19.977], [-6.496, 0.569, 22.686], [-3.624, 3.284, 22.742], [-0.715, 0.573, 22.694], [-9.385, 3.282, 22.763], [-3.616, 0.563, 22.752], [-0.733, 3.293, 22.699], [-9.384, 0.562, 22.768], [-6.503, 3.287, 22.681]]}, "structure_relaxed_in_r2scan": {"lattice_angstrom": [[0.0, 5.44, 0.0], [-11.539, 0.0, 0.0], [1.418, -0.24, 42.774]], "species": ["Se", "Sc", "Se", "Sc", "Sc", "Se", "Sc", "Se", "Se", "Se", "Se", "Se", "Sc", "Sc", "Sc", "Sc", "Si", "Si", "Si", "Si", "Si", "Si", "Si", "Si", "Si", "Si", "Si", "Si", "Si", "Si", "Si", "Si", "Si", "Si", "Si", "Si", "Si", "Si", "Si", "Si", "Si", "Si", "Si", "Si", "Si", "Si", "Si", "Si", "Si", "Si", "Si", "Si", "Si", "Si", "Si", "Si", "Si", "Si", "Si", "Si", "Si", "Si", "Si", "Si", "Si", "Si", "Si", "Si", "Si", "Si", "Si", "Si", "Si", "Si", "Si", "Si", "Si", "Si", "Si", "Si", "Si", "Si", "Si", "Si", "Si", "Si", "Si", "Si", "Si", "Si", "Si", "Si", "Si", "Si", "Sc", "Sc", "Sc", "Sc", "Se", "Se", "Se", "Se", "Se", "Se", "Sc", "Sc", "Sc", "Se", "Sc", "Se", "Sc", "Sc", "Sc", "Sc", "Se", "Se", "Se", "Se", "Sc", "Sc", "Sc", "Sc", "Se", "Se", "Se", "Se"], "cartesian_positions_angstrom": [[-2.159, 0.828, -17.354], [-7.897, 3.516, -17.372], [-7.936, 0.795, -17.359], [-2.102, 3.554, -17.311], [-5.089, 0.788, -17.274], [-5.035, 3.511, -17.26], [-10.858, 0.781, -17.252], [-10.795, 3.502, -17.236], [-2.128, 3.598, -14.733], [-7.886, 3.556, -14.733], [-5.217, 0.776, -14.614], [-10.66, 0.714, -14.548], [-4.984, 3.493, -14.041], [-10.625, 3.397, -14.05], [-7.844, 0.903, -13.665], [-1.811, 5.36, -12.798], [-9.369, 2.705, -11.639], [-5.969, 2.755, -11.618], [-1.921, 2.466, -11.597], [-3.841, 3.949, -11.562], [-7.688, 4.433, -11.578], [-11.497, 3.859, -11.506], [-11.508, 5.409, -9.681], [-5.775, 1.405, -9.665], [-3.866, 5.409, -9.675], [-9.596, 1.399, -9.658], [-1.921, 1.312, -9.579], [-7.684, 0.056, -9.532], [-11.531, 4.088, -7.709], [-9.625, 2.725, -7.707], [-3.849, 4.087, -7.71], [-5.752, 2.719, -7.706], [-1.918, 2.718, -7.688], [-7.685, 4.073, -7.674], [-1.921, 1.368, -5.763], [-9.614, 1.36, -5.779], [-5.764, 1.357, -5.778], [-0.001, 0.006, -5.777], [-7.69, -0.003, -5.762], [-3.839, 0.001, -5.777], [0.0, 4.08, -3.846], [-7.693, 4.08, -3.846], [-3.846, 4.08, -3.846], [-9.616, 2.72, -3.846], [-5.77, 2.72, -3.846], [-1.923, 2.72, -3.846], [-9.616, 1.36, -1.923], [-5.77, 1.36, -1.923], [-1.923, 1.36, -1.923], [-7.693, 0.0, -1.923], [-3.846, 0.0, -1.923], [0.0, 0.0, -1.923], [-7.693, 4.08, 0.0], [-3.846, 4.08, 0.0], [0.0, 4.08, 0.0], [-5.77, 2.72, 0.0], [-1.923, 2.72, 0.0], [-9.616, 2.72, 0.0], [-5.77, 1.36, 1.923], [-1.923, 1.36, 1.923], [-9.616, 1.36, 1.923], [-3.846, 0.0, 1.923], [0.0, 0.0, 1.923], [-7.693, 0.0, 1.923], [-3.846, 4.08, 3.846], [0.0, 4.08, 3.846], [-7.693, 4.08, 3.846], [-1.923, 2.72, 3.846], [-9.616, 2.72, 3.846], [-5.77, 2.72, 3.846], [-1.929, 1.359, 5.776], [-9.618, 1.363, 5.76], [-5.768, 1.355, 5.776], [-0.004, 0.003, 5.778], [-7.694, 0.0, 5.778], [-3.848, -0.007, 5.762], [-9.621, 2.728, 7.672], [-3.849, 4.082, 7.686], [-7.682, 4.076, 7.705], [-0.016, 4.08, 7.704], [-1.919, 2.714, 7.709], [-5.776, 2.713, 7.709], [-9.623, 1.305, 9.527], [-3.847, 0.049, 9.578], [-7.713, 5.401, 9.657], [-11.531, 5.396, 9.663], [-1.901, 1.391, 9.673], [-5.8, 1.389, 9.678], [-5.81, 2.941, 11.501], [-9.618, 2.366, 11.574], [-3.847, 4.333, 11.594], [-1.923, 2.854, 11.558], [-11.335, 4.046, 11.615], [-7.936, 4.093, 11.636], [-3.953, 1.44, 12.785], [-9.46, 0.458, 13.661], [-0.782, 3.309, 14.037], [-6.675, 3.401, 14.048], [-6.653, 0.646, 14.543], [-0.553, 0.586, 14.606], [-9.423, 3.244, 14.726], [-3.648, 3.201, 14.724], [-6.52, 3.298, 17.228], [-0.742, 3.288, 17.25], [-6.454, 0.58, 17.244], [-0.688, 0.572, 17.264], [-3.672, 3.246, 17.301], [-9.379, 0.565, 17.352], [-9.421, 3.284, 17.364], [-3.617, 0.532, 17.346], [-6.41, 3.285, 20.028], [-3.719, 0.549, 20.08], [-0.634, 3.294, 20.04], [-9.51, 0.56, 20.096], [-3.585, 3.27, 20.018], [-0.776, 0.57, 19.985], [-9.356, 3.282, 20.047], [-6.546, 0.564, 19.968], [-6.385, 0.56, 22.672], [-3.716, 3.267, 22.726], [-0.64, 0.571, 22.687], [-9.483, 3.276, 22.739], [-3.581, 0.55, 22.78], [-0.769, 3.289, 22.747], [-9.352, 0.557, 22.798], [-6.536, 3.278, 22.719]]}}], "notes_on_the_results": {"notes": ["at hole barriers under 0.25 eV the Fermi level is inside r²SCAN's own valence band, whose holes may hold the barrier up", "the search could add or remove atoms at the chemical potentials given, as if from a reservoir, and the interface energy includes what that gained; had the two crystals been their only source, with pure elements left over, the same cells would give 1.00 J/m², or less if those elements reacted in turn"]}, "run_times": ["structure search with the learned potential PET-MAD, 4 runs (78 to 164 atoms): 444 to 744 s each on 16 vCPUs (AMD EPYC).", "r²SCAN relaxation in our DFT code, 4 runs (78 to 164 atoms): 34 to 245 s each on 16 vCPUs (AMD EPYC).", "r²SCAN single point in our DFT code (78 atoms): 101 s on 16 vCPUs (AMD EPYC).", "r²SCAN single point in our DFT code, 3 runs (114 to 164 atoms): 81 to 185 s each on 16 vCPUs (AMD EPYC)."]}